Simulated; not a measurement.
{"fragment": "SiCl", "formula": "SiCl", "covered_by": "CO*, 8 in the cell, or 7.9 a nm²", "face": "Rh(111)", "about": "Part of a network of reactions for the thermal atomic layer deposition of Rh on itself. The slab was cut from the crystal at rev-vdW-DF2's lattice (a = 3.811 Å), and is 6.6 Å thick, with its lowest 50% of atoms held. In rev-vdW-DF2's tests of this slab with Cl, CO and an adatom, a finer k-mesh than the energies' moved an energy of adsorption by up to 0.01 eV (0.6%), a wider cell (where the site was the same) by 0.04 eV (2.1%), and more held layers by 0.06 eV (3.0%), where the percentages are of those energies' mean size. The clean slab has no moment in rev-vdW-DF2, but r²SCAN+rVV10 has a magnetic state that is 3 meV an atom lower, which isn't used.", "method": "Plane-wave PAW DFT in our DFT code. rev-vdW-DF2 made the structures and vibrations, from starts that learned potentials proposed, and r²SCAN+rVV10, optB88-vdW and RPBE are single points on those structures. optB88-vdW is close kin to rev-vdW-DF2, so their agreement shows little. RPBE has no dispersion, so it binds large fragments too weakly, to the slab and to each other. A star marks what is adsorbed. Energies are electronic, with no zero-point energy unless they say so. PET-MAD ran with D3 dispersion. The slab is Rh64, with its lowest 32 atoms held, in a cell of 1.01 nm² by 22.5 Å, with a dipole correction. Its k-mesh is 2×2 shifted for structures and 3×3 shifted for energies, which are extrapolated from a Gaussian smearing of 0.2 eV. Each energy had a search for lower electronic states. rev-vdW-DF2's also tested for a magnet, and the other methods have spin only where it found one. In a bond or a structure the slab's atoms are marked (s) and the layer's (l), and z is from the slab's highest atom under the layer alone. Atoms count as bonded within 1.22 times the sum of their covalent radii plus 0.1 Å, and hollows of different stacking aren't told apart. Wavenumbers are with the slab held still, so by the reduced mass the stretch of a bond to one of its atoms is too low, by up to about half where that atom is much the lighter. The layer is held still too, so the stretch of a heavy atom's bond to one of its light atoms can be several times too low. The layer's copies are spectators, and whatever the equation names is added to them. Every structure has that same count, which stay whole on the slab but are arranged anew, and its energy is taken against the layer alone, as its own search arranged it, which needn't be the lowest way. What is added can squeeze the spectators into the rest of a small cell, which can cost more than on a wide face at this coverage. Only a metal atom that is added, bare or in a complex, may bond to spectators, and not if one of its ligands is their like. Any other bond to one counts as another species, and so as another step. Whether such a layer would form, or last at a process's temperature, isn't tested here.", "the_layer_alone_in_rev-vdW-DF2": {"copies_by_their_bonds": {"C to 3 Rh": 8}}, "known_errors": ["Against 9 binding energies of H, O and small molecules on Ru, Rh and Ir, derived from measurements, the mean absolute error was 0.33 eV (29% of the mean size) in rev-vdW-DF2, 0.49 (43%) in r²SCAN+rVV10, 0.33 (29%) in optB88-vdW and 0.29 (25%) in RPBE. In rev-vdW-DF2, all of them were too strong. RPBE's error is mostly that of NH₃ and two alkanes, which it binds too weakly or not at all. In rev-vdW-DF2, 7 differences between them of over 0.2 eV (0.61 on average) were 25% off, and 100% had the right sign. So rev-vdW-DF2 missed our pass mark (0.2 eV and 25%, with differences under 50% off and 85% right in sign). Trends between faces are barely tested. No measured case had a halogen, a precursor or a large ligand, or was on Mo or a compound.", "That check is of clean faces. Among spectators only two values were checked, water's binding among O on Ru and CO's barrier to burning among O on Rh (with 0.44 of a layer, against the measured 0.5), and the mean absolute error was 0.18 eV (20% of the mean size) in rev-vdW-DF2, 0.33 (37%) in r²SCAN+rVV10, 0.18 (21%) in optB88-vdW and 0.27 (30%) in RPBE. These are too few for a pass.", "A lower arrangement may exist. A fragment that is no step's reactant has seldom had such a start.", "Of 161 random states and tops on covered faces, a search twice as long from another seed found one lower by over 0.1 eV for 29 (18%), by 1.12 eV at most, and only a higher one for 25. It found one for 1 of the 2 that had none.", "In 14 random cases with no spin in the narrower cells, VASP's r²SCAN+rVV10 gave the saddles' heights over their two ends within 0.008 eV of this program's on average (1.0% of their mean size), and 0.04 eV at worst."], "search": "The learned potential PET-MAD relaxed 56 starts, and then 32 changes to the lowest. Some were set aside, as it bonded to a spectator (4 starts); it broke up (3 starts). Another learned potential relaxed the lowest again. DFT relaxed 5 of the proposed structures.", "reaction": "SiH4(g) + HCl(g) → SiCl* + 2.5 H2(g)", "its_energy_eV": {"covered": {"rev-vdW-DF2": -2.41, "r²SCAN+rVV10": -2.67, "optB88-vdW": -2.4, "RPBE": -1.54, "range": "1.13 eV, 50% of their mean size (0.27 eV without RPBE)", "signs": "agree"}, "clean": {"rev-vdW-DF2": -2.87, "r²SCAN+rVV10": -3.07, "optB88-vdW": -2.8, "RPBE": -2.3}}, "rise_from_the_clean_face_eV": {"rev-vdW-DF2": 0.46, "r²SCAN+rVV10": 0.4, "optB88-vdW": 0.4, "RPBE": 0.76, "range": "0.36 eV, 71% of their mean size (0.06 eV without RPBE)", "signs": "agree"}, "in_rev-vdW-DF2": {"bonded": "Si to 3 Rh", "bonded_on_the_clean_face": "Si to 3 Rh", "bonds_to_the_slab_Å": {"Si1–Rh(s)": [2.28, 2.29, 2.33]}, "own_bonds_Å": {"Si1–Cl2": 2.01}, "bader_charge_e": 0.95, "bader_charges_e": {"Si1": 1.61, "Cl2": -0.66}, "work_function_eV": {"the_layer_alone": 7.17, "with_it": 6.68}, "wavenumbers_cm-1": "62 82 221 239 255 639", "to_the_nearest_spectators_Å": ["Si1–C(l) 3.16", "Si1–C(l) 3.24", "Si1–C(l) 3.32"], "structure_Å": "Si1 0.00 0.00 1.62; Cl2 -0.04 -0.06 3.64; Rh(s) 1.47 -0.69 0.01; Rh(s) 0.08 1.70 0.04; Rh(s) -1.31 -0.67 -0.11; C(l) 2.80 -1.46 1.44; C(l) 0.12 3.24 1.43; C(l) -2.83 1.73 1.87"}, "run_times": ["a search for a fragment's layers with the learned potential PET-MAD (104 atoms): 1,546 s on 16 vCPUs (AMD EPYC).", "anneals by molecular dynamics, and relaxations with a learned potential, and not DFT (80 atoms): 103 s on one shared H100.", "relaxations with a learned potential, and not DFT, 2 runs (80 to 82 atoms): 1 to 2 s each on one shared H100.", "rev-vdW-DF2 relaxation of a slab in our DFT code, 9 runs (80 to 82 atoms): 43 to 320 s each on 16 vCPUs (AMD EPYC, Intel Xeon).", "rev-vdW-DF2 single point on a slab in our DFT code, with a search for lower electronic states, 4 runs (80 to 82 atoms): 22 to 773 s each on 16 vCPUs (AMD EPYC, Intel Xeon).", "a search for a fragment's poses with the learned potential PET-MAD (66 atoms): 94 s on 16 vCPUs (AMD EPYC).", "a search for a fragment's poses among spectators with the learned potential PET-MAD (82 atoms): 266 s on 16 vCPUs (AMD EPYC).", "r²SCAN+rVV10 single point on a slab in our DFT code, with a search for lower electronic states, 2 runs (80 to 82 atoms): 198 to 312 s each on 16 vCPUs (AMD EPYC, Intel Xeon).", "optB88-vdW single point on a slab in our DFT code, with a search for lower electronic states, 2 runs (80 to 82 atoms): 42 to 61 s each on 16 vCPUs (AMD EPYC).", "RPBE single point on a slab in our DFT code, with a search for lower electronic states, 2 runs (80 to 82 atoms): 61 to 134 s each on 16 vCPUs (Intel Xeon).", "rev-vdW-DF2 force constants of an adsorbate by finite differences in our DFT code (82 atoms): 550 s on 16 vCPUs (Intel Xeon)."]}